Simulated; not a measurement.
{"formula": "CaSc2In3", "space_group": "P4/mmm", "property": "orbital make-up of the electronic states", "method": {"name": "r²SCAN, with Löwdin's projections of the states", "program": "our DFT code", "known_error": "In our tests on 61 crystals, our DFT code and VASP agreed within 0.05 eV on a centre and 1 point on a share nine times in ten, but another choice of orbitals often changes a share by 10 to 60% of itself, and typically moves a centre by 0.1 eV, or by 0.3 for an early metal's d and 0.7 for a metal's p."}, "notes": ["Our DFT code projects the states on free atoms' orbitals, made orthogonal by Löwdin's method, and our own script averages over energy, so counts and shares are approximate.", "A shell's centre is the mean energy of the middle 80% of its filled states, over all its element's atoms, and its marks are the means around their 10% and 90% points. Its count includes its share of the bonds, so a formally empty shell has one too.", "Energies are from the Fermi level, and states are counted down to −17 eV. A shell may have gaps between its marks, so its centre is a mean and needn't be a level. Weight in a distant band can pull a mark far out, and the centre too.", "Densities of states are of both spins, and are converged to about 5%, except beside narrow peaks and in dips. Those at the Fermi level are averaged over about 0.1 eV, so beside a steep edge they take in its tail.", "The rest of the states lies in shells that aren't named, such as most elements' outer s, or in no orbital, as between the atoms. Most metals' empty p shells aren't projected on, so their neighbours' counts and shares take in part of that weight.", "The empty d shell of Ca is projected on for the shares, and not for the counts.", "The d shells of Ca and Sc are wide enough to take in part of the neighbours' states, so their weight in the filled states and at the Fermi level can be too high.", "These states are calculated without spin–orbit coupling, which would split In 5p."], "caution": "The crystal's structure or ground state is in some doubt; see the notes after the results.", "structure": {"cell": {"a": 3.619, "c": 11.062}, "sites": [["Ca", "1a", 0, 0, 0], ["Sc", "2g", 0, 0, 0.3434], ["In", "1d", 0.5, 0.5, 0.5], ["In", "2h", 0.5, 0.5, 0.1889]], "relaxed_in": "r²SCAN", "starting_structure": "a calculated one from the Alexandria database"}, "values": {"filled_shells": {"Sc 3d": {"electrons_per_atom": 1.9, "centre_eV": -1.71, "lower_mark_eV": -5.2, "upper_mark_eV": -0.2}, "In 5s": {"electrons_per_atom": 1.3, "centre_eV": -5.84, "lower_mark_eV": -7.7, "upper_mark_eV": -2.6}, "In 5p": {"electrons_per_atom": 2.5, "centre_eV": -2.38, "lower_mark_eV": -5.8, "upper_mark_eV": -0.7}}, "states_at_the_fermi_level_per_eV_per_atom": 0.67, "mean_states_per_eV_per_atom_in_ranges_from_the_fermi_level": {"−1.5 to 0 eV": 0.49, "−0.3 to 0 eV": 0.52, "0 to 0.3 eV": 0.72, "0 to 1.5 eV": 1.08}, "shares_at_the_fermi_level_percent": {"Sc 3d": 63, "In 5p": 18, "Ca 3d": 10, "In 5s": 3, "the rest": 6}, "states_at_the_fermi_level_per_eV_per_atom_of_its_element": {"Ca 3d": 0.42, "Sc 3d": 1.27, "In 5s": 0.042, "In 5p": 0.25}}, "ground_state": {"method": "r²SCAN", "program": "our DFT code", "energy_above_hull_meV_per_atom": 42, "magnetic_order": "none"}, "notes_on_the_results": {"notes": ["Within 1.5 eV of the Fermi level the density of states, per eV and atom and averaged over about 0.1 eV, is highest (1.55) at +1.40 eV. Within 1.5 eV of the Fermi level it is lowest (0.45) at −0.40 eV.", "The remaining notes are on the crystal's structure and ground state.", "Started from a learned potential's guess instead, DFT relaxes the crystal into another form, with space group P4/mmm and 23.82 Å³ per atom, which is 13 meV per atom lower, and which the energy above the hull doesn't count."]}, "run_times": {"this_property": ["Our DFT code, r²SCAN single point with density of states, 2 runs (6 atoms, 400 k-points, 1,944-point k-mesh for the density of states): 27 to 50 s each on 4 vCPUs (AMD EPYC).", "Of these, the runs added for the analysis of the shells (methods run: r²SCAN) used 1.8 vCPU-minutes.", "Of these, the runs added for the analysis of the Fermi level (methods run: r²SCAN) used 3.3 vCPU-minutes.", "A calculation may also rest on runs that weren't added for it."]}}